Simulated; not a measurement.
{"formula": "EuCu5In", "space_group": "R-3m", "property": "electric field gradients and quadrupole couplings", "method": {"name": "r²SCAN", "program": "dft", "known_error": "In our tests on 74 crystals, none a known magnet or with a U, 83 quadrupole couplings lay typically 10% from the measured ones, but small ones can be far off, and in four salts with nearly degenerate d orbitals Fe's Mössbauer splittings were mostly 1.6 to 3 times too large."}, "notes": ["The gradients are for atoms at rest. Vzz is the tensor's principal value of largest size. A coupling is the size of eQVzz/h, for the isotope's tabulated quadrupole moment Q (Stone, IAEA, INDC(NDS)-0833, 2021). A site's number counts its element's sites in the structure's order.", "Spin–orbit coupling is left out, which can move the gradients at and beside Eu and In. In our tests it moved some heavy elements' by next to nothing, and Bi's in Bi₂Se₃ by over half.", "We haven't compared a gradient at Eu with measurement, so the known error doesn't cover it.", "The gradients are those of the magnetic state, whose order, uneven filling of the orbitals or slight distortion can give a site a gradient or an asymmetry that the structure's symmetry forbids. Where it makes a site's atoms differ, the largest is given. An NQR line leaves out the hyperfine field of that order, which would split it.", "The remaining notes are on the crystal's structure and ground state.", "r²SCAN puts Eu's filled 4f levels too high, which narrows the gap of a compound of divalent Eu or closes it, and its volume can be 5% too small. It also binds trivalent Eu too weakly, by about 0.6 eV for each Eu atom beyond its usual error, in our test against measurement.", "r²SCAN can choose the wrong magnetic order in a metal."], "caution": "Some of these results are doubtful; see the notes after them.", "structure": {"cell": {"a": 5.042, "c": 30.181}, "sites": [["Eu", "3a", 0, 0, 0], ["Eu", "3b", 0, 0, 0.5], ["Cu", "6c", 0, 0, 0.1659], ["Cu", "6c", 0, 0, 0.3012], ["Cu", "18h", 0.1664, 0.8336, 0.901], ["In", "6c", 0, 0, 0.3892]], "relaxed_in": "r²SCAN", "starting_structure": "a measured one from the Crystallography Open Database"}, "values": {"sites": {"Eu1": {"Vzz_1e21_V_per_m2": 0.44, "asymmetry": 0.07, "isotope": "151Eu", "quadrupole_coupling_size_MHz": 9.55, "highest_NQR_line_MHz": 2.86}, "Eu2": {"Vzz_1e21_V_per_m2": 4.09, "asymmetry": 0.03, "isotope": "151Eu", "quadrupole_coupling_size_MHz": 89.4, "highest_NQR_line_MHz": 26.8}, "Cu1": {"Vzz_1e21_V_per_m2": -5.14, "asymmetry": 0.0, "Vzz_axis": "along c", "isotope": "63Cu", "quadrupole_coupling_size_MHz": 27.4, "highest_NQR_line_MHz": 13.7}, "Cu2": {"Vzz_1e21_V_per_m2": -3.64, "asymmetry": 0.01, "Vzz_axis": "along c (towards a neighbouring In)", "isotope": "63Cu", "quadrupole_coupling_size_MHz": 19.3, "highest_NQR_line_MHz": 9.67}, "Cu3": {"Vzz_1e21_V_per_m2": -3.99, "asymmetry": 0.01, "Vzz_axis": "at 47° to its shortest bond (to Cu)", "isotope": "63Cu", "quadrupole_coupling_size_MHz": 21.2, "highest_NQR_line_MHz": 10.6}, "In": {"Vzz_1e21_V_per_m2": -3.66, "asymmetry": 0.07, "isotope": "115In", "quadrupole_coupling_size_MHz": 68.4, "highest_NQR_line_MHz": 11.4}}}, "ground_state": {"method": "r²SCAN", "program": "dft", "energy_above_hull_meV_per_atom": 6, "magnetic_order": "antiferromagnetic"}, "notes_on_the_results": {"notes": ["At Eu1, Eu2 and In, a coarser mesh of k-points may change the gradient by up to a quarter, or by 0.04 × 10²¹ V/m² where it is small."]}, "run_times": {"this_property": ["r²SCAN single point with electric field gradients (56 atoms, 120 k-points, spin-polarised): 12 min on 32 vCPUs (AMD EPYC).", "r²SCAN single point with electric field gradients (56 atoms, 70 k-points, spin-polarised): 14 min on 16 vCPUs (AMD EPYC).", "r²SCAN single point, with its SCF unconverged (56 atoms, 100 k-points, spin-polarised): 83 min on 16 vCPUs (AMD EPYC).", "r²SCAN single point (56 atoms, 100 k-points, spin-polarised): 65 min on 32 vCPUs (Intel Xeon).", "Together these used 67 vCPU-hours."]}}